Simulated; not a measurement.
{"what": "Modifying a surface, as before an etch: added O, on a rearranged form of bare C54-TiSi₂(001)", "coverage": "8 O atoms in the cell, which is 5.1 per nm², or 1 for each (1×1) cell of the unreconstructed face", "series": "The coverage changes, through 1, 6, 8, 12, 18, 24 and 36 in the cell.", "method": "Plane-wave PAW DFT in our DFT code, with a smooth cutoff centred on 570 eV, a Γ-centred 3×3 mesh, a dipole correction, and Gaussian smearing of 0.2 eV, extrapolated to zero. Slabs and gases were relaxed in r²SCAN+rVV10. RPBE and rev-vdW-DF2 are single points on the r²SCAN+rVV10 structures and lattice, and of those only rev-vdW-DF2 has dispersion. The cell keeps the untreated lattice, so a modified layer can be strained. Energies have no zero-point, thermal or spin–orbit terms, and none is a barrier. Each slab's energy had a search for lower electronic states, spin-polarised ones included. Each gas is the lowest of a few shapes, in each functional's own lowest spin, which needn't be the measured ground state.", "starting_surface": "Ti₃₂Si₆₄, over 156.7 Å². The slab was cut from the bulk crystal, with 4 atomic layers. The lowest 2 are held at the bulk's places. This four-layer slab takes a slight (2×1) distortion, which is calculated and not a measured one. All that, and any count in its name, describes the surface as it was first made. A further search with nothing added, on learned potentials and then in DFT, found a rearranged form, which is the start here. Its energy against the first, in eV a cell, is -1.05 in r²SCAN+rVV10, -0.67 in RPBE and -0.69 in rev-vdW-DF2. Back bonds broken: 12 Si–Ti and 5 Si–Si. New ones: 1 Ti–Ti, 6 Si–Si and 7 Si–Ti. Atoms other than H, N, O, S and halogens that lie over 1.2 Å from the first places that they best match: 5 Si (up to 3.8 Å; 1 lifted, by up to 1.5) and 2 Ti (up to 3.9 Å). Its top, from which heights count, lies 1.5 Å above the first form's. A real surface needn't have this form.", "search": "Basin hopping with short anneals, on the learned potentials PET-MAD-XS and PET-MAD-S (1.6), which have no spin, tried 6,931 structures, with the added atoms on the surface, in its bonds and beneath it. From the lowest, 200 more were tried on another learned potential. The lowest from a search that began on the surface as it was first made was a start and a candidate too. The lowest structures at a neighbouring coverage (after a further search) and with other added elements were also tried here, first on a learned potential. The surface's own atoms could move, but none was added or lost. A structure didn't count if a molecule had come off, if two like added atoms had bonded, if one lay among the held atoms, or if it stood over 6 Å above the starting top. DFT calculated 20 of them and relaxed 10, with PET-MAD-S choosing the optimiser's steps. DFT ranked them without spin, apart from the few that had a search for lower states, and then tried 16 of the others again with spin. The lowest in this cell needn't be the real surface's form, nor one that it can reach.", "known_errors": "This surface's values haven't been checked against measurements. On elemental metals, r²SCAN+rVV10 overbound 14 measured adatoms by a mean 12% of their bonds (0.41 eV), and RPBE erred by 5%. Against nine measured enthalpies of reactions among main-group gases, the bare electronic energies were off by a mean 2% (0.16 eV) in r²SCAN+rVV10, 8% in RPBE, 5% in rev-vdW-DF2 and 2% in HSE06. Against four of tungsten's fluorides, which also lack spin–orbit coupling, r²SCAN+rVV10 overbound by a mean 7% (0.9 eV). Removal energies haven't been checked against measurements, and aren't etch rates. They can jump by several eV between coverages, with how well the hole heals. Of about 1,600 whose remaining atoms another calculation also reached, a fifth were over 10% lower with the rest in its lowest known form. RPBE's removal energies can be far below the others'. In one test each on Si, TiN and HfO₂, relaxing the slabs in RPBE at its own volume raised them by 1, 5 and 19% (up to 0.65 eV), which closed under a fifth of that difference. A second search, twice as hard and from another seed, ended over 0.05 eV a cell above or below the first in 3 of 78 plain overlayers, and in 33 of 76 rebuilt layers. Those 33 differed by a median 3% of the mean reaction energy (0.04 eV), and four by over 10%. On the same structures and one k-point, VASP differed from our DFT code by a mean 0.7% in both 173 reaction energies (0.01 eV) and 100 removal energies (0.03 eV). Lower structures can still have been missed. A rebuilt layer's shift of levels depends on the structure that its search ended in, which all the methods share. In 76 such layers a second search moved it by a mean 22% (0.24 eV) in r²SCAN+rVV10, and by up to 2 eV, with a change of sign. It moved 78 plain overlayers' shifts by a mean 4%, and seven of those by 0.05 to 0.5 eV.", "lowest_structure_in_r²SCAN+rVV10": "Back bonds broken in the cell: 12. Added atoms that lie beneath a neighbour: 1. Atoms other than H, N, O, S and halogens that lie over 1.2 Å from the starting places that they best match: 1 Si (up to 1.9 Å). New bonds among the surface's own atoms: 2 Si–Ti and 1 Si–Si.", "reaction_energies_eV (negative is downhill)": [{"reaction": "1/2 O₂(g) → O(surface)", "mean_from_the_starting_surface": {"r²SCAN+rVV10": -4.23, "RPBE": -3.55, "rev-vdW-DF2": -4.06}, "methods_on_its_sign": "they agree", "mean_from_6_to_8_in_the_cell": {"r²SCAN+rVV10": -4.16, "RPBE": -3.59, "rev-vdW-DF2": -4.01}}, {"reaction": "O(g) → O(surface)", "mean_from_the_starting_surface": {"r²SCAN+rVV10": -7.06, "RPBE": -6.44, "rev-vdW-DF2": -7.14}, "methods_on_its_sign": "they agree"}, {"reaction": "H₂O(g) → O(surface) + H₂(g)", "mean_from_the_starting_surface": {"r²SCAN+rVV10": -1.74, "RPBE": -1.18, "rev-vdW-DF2": -1.63}, "methods_on_its_sign": "they agree"}], "taking_off_an_atom": {"about": "The energy to take one atom of the surface into the gas, alone or with ligands from within 5 Å. PET-MAD-S ranked up to 12 unlike atoms that have enough within that reach, mostly with only their own and the nearest others, and DFT relaxed what the easiest of those left behind. That had no further search, so each value is an upper bound on its reaction's energy in this cell. A lone atom was taken from a modified site. Bonds and moves are net changes, since a like atom can drop into the hole. Only these products were tried.", "from_this_surface": [{"leaves_as": "Ti(g)", "its_unpaired_electrons_in_r²SCAN+rVV10": 4, "energy_eV": {"r²SCAN+rVV10": 6.78, "RPBE": 6.44, "rev-vdW-DF2": 7.12}, "methods_on_the_sign": "they agree", "bonds_cut": {"Si–Ti": 6, "Ti–O": 1}, "atoms_tried": 5, "largest_move_of_the_rest_Å": 0.28}, {"leaves_as": "TiO₂(g)", "its_unpaired_electrons_in_r²SCAN+rVV10": 0, "energy_eV": {"r²SCAN+rVV10": 7.59, "RPBE": 5.5, "rev-vdW-DF2": 6.84}, "methods_on_the_sign": "they agree", "bonds_cut": {"Si–Ti": 4, "Ti–O": 3, "Si–O": 2}, "net_bonds_gained_by_the_rest": {"Si–Si": 1, "Si–O": 1, "Ti–O": 1}, "its_ligands": "It had 2 of its 2 ligands already.", "atoms_tried": 8, "largest_move_of_the_rest_Å": 1.1}, {"leaves_as": "SiO(g)", "its_unpaired_electrons_in_r²SCAN+rVV10": 0, "energy_eV": {"r²SCAN+rVV10": 4.36, "RPBE": 3.2, "rev-vdW-DF2": 3.89}, "methods_on_the_sign": "they agree", "bonds_cut": {"Si–Ti": 2, "Si–Si": 2, "Si–O": 1, "Ti–O": 2}, "its_ligands": "It had none of its 1 ligand, and took 1 from other atoms.", "atoms_tried": 12, "largest_move_of_the_rest_Å": 0.27, "doubts": ["Some of these results are doubtful; see the notes after them."], "notes_on_the_results": {"doubts": ["It's magnetic in r²SCAN+rVV10 (0.9 μB over all atoms) but hardly or not at all in rev-vdW-DF2, so that may be r²SCAN's known excess of magnetism."]}}], "from_the_starting_surface": [{"leaves_as": "Ti(g)", "its_unpaired_electrons_in_r²SCAN+rVV10": 4, "energy_eV": {"r²SCAN+rVV10": 6.74, "RPBE": 6.46, "rev-vdW-DF2": 7.1}, "methods_on_the_sign": "they agree", "bonds_cut": {"Ti–Ti": 1, "Si–Ti": 6}, "atoms_tried": 8, "largest_move_of_the_rest_Å": 0.59}]}, "the_modified_layer": {"about": "All in r²SCAN+rVV10, as means over each group. For the surface's own atoms, two numbers are the values before and after the modification. Bonds are judged by distance. A back bond joins two of the starting surface's atoms, other than H and terminal groups, and counts as broken once it's 25% longer or another atom has gone into it. ICOHP (more negative for a stronger covalent bond, and not a bond energy) and the bond order ICOBI come from our DFT code's own, still provisional projection, and compare only between bonds of the same elements. Bader's charges are left out where their basins are in doubt. Löwdin's depend on the projection, and show only trends.", "added_atoms": [{"atoms": "2 O, bonded to 1 Si and 1 Ti", "height_over_those_Å": 0.94, "Bader_charge_e": -1.44, "Löwdin_charge_e": -0.73, "O–Si": {"length_Å": 1.617, "ICOHP_eV": -9.53, "ICOBI": 0.83}, "O–Ti": {"length_Å": 1.885, "ICOHP_eV": -5.01, "ICOBI": 0.8}}, {"atoms": "2 O, bonded to 1 Si and 2 Ti", "height_over_those_Å": 0.71, "Bader_charge_e": -1.46, "Löwdin_charge_e": -0.72, "O–Si": {"length_Å": 1.75, "range_Å": [1.69, 1.81], "ICOHP_eV": -6.68, "ICOBI": 0.6}, "O–Ti": {"length_Å": 1.998, "range_Å": [1.92, 2.06], "ICOHP_eV": -3.64, "ICOBI": 0.53}}, {"atoms": "2 O, bonded to 2 Si", "height_over_those_Å": 0.53, "Bader_charge_e": -1.68, "Löwdin_charge_e": -0.79, "O–Si": {"length_Å": 1.646, "range_Å": [1.61, 1.69], "ICOHP_eV": -8.43, "ICOBI": 0.73}}, {"atoms": "1 O, bonded to 2 Si and 1 Ti", "height_over_those_Å": 0.81, "Bader_charge_e": -1.67, "Löwdin_charge_e": -0.75, "O–Si": {"length_Å": 1.718, "range_Å": [1.69, 1.75], "ICOHP_eV": -6.94, "ICOBI": 0.62}, "O–Ti": {"length_Å": 2.151, "ICOHP_eV": -2.33, "ICOBI": 0.33}}, {"atoms": "1 O, bonded to 1 Si and 2 Ti, with at least one of those over 0.6 Å above it", "height_over_those_Å": -0.18, "Bader_charge_e": -1.51, "Löwdin_charge_e": -0.77, "O–Ti": {"length_Å": 2.001, "range_Å": [1.97, 2.03], "ICOHP_eV": -3.36, "ICOBI": 0.46}, "O–Si": {"length_Å": 1.645, "ICOHP_eV": -8.4, "ICOBI": 0.65}}], "lowest_and_highest_added_atom_over_the_starting_top_Å": [-1.75, 0.59], "mean_distance_to_the_nearest_like_added_atom_Å": {"O": 2.65}, "the_surface's_atoms": [{"atoms": "4 Si, bonded to 1 O of the added atoms", "rise_Å": -0.32, "Bader_charge_e": [-0.61, 0.24], "change_of_Löwdin_charge_e": 0.56, "back_bonds_an_atom": {"before": 4.2, "kept": 3.5, "broken": 0.8, "new": {"Ti": 1.0, "Si": 1.0}}, "kept_back_bonds": {"to": "Si, Ti", "length_Å": [2.544, 2.576], "ICOHP_eV": [-3.04, -2.42], "ICOBI": [0.55, 0.4]}}, {"atoms": "1 Si, bonded to 3 O of the added atoms", "rise_Å": 0.42, "Bader_charge_e": [-0.52, 2.43], "change_of_Löwdin_charge_e": 1.61, "back_bonds_an_atom": {"before": 6.0, "kept": 1.0, "broken": 5.0}, "kept_back_bonds": {"to": "Si", "length_Å": [2.58, 2.43], "ICOHP_eV": [-3.06, -5.0], "ICOBI": [0.486, 0.696]}}, {"atoms": "1 Si, bonded to 4 O of the added atoms", "rise_Å": 1.49, "Bader_charge_e": [-0.59, 3.32], "change_of_Löwdin_charge_e": 1.94, "back_bonds_an_atom": {"before": 6.0, "kept": 1.0, "broken": 5.0}, "kept_back_bonds": {"to": "Ti", "length_Å": [2.548, 2.624], "ICOHP_eV": [-2.45, -0.41], "ICOBI": [0.498, 0.049]}}, {"atoms": "5 Ti, bonded to 1 O of the added atoms", "rise_Å": 0.01, "Bader_charge_e": [1.24, 1.39], "change_of_Löwdin_charge_e": 0.13, "back_bonds_an_atom": {"before": 7.8, "kept": 7.0, "broken": 0.8, "new": {"Si": 0.4}}, "kept_back_bonds": {"to": "Si, Ti", "length_Å": [2.654, 2.705], "ICOHP_eV": [-1.75, -1.59], "ICOBI": [0.368, 0.335]}}, {"atoms": "1 Ti, bonded to 4 O of the added atoms", "rise_Å": 0.84, "Bader_charge_e": [1.17, 2.03], "change_of_Löwdin_charge_e": 0.71, "back_bonds_an_atom": {"before": 7.0, "kept": 5.0, "broken": 2.0}, "kept_back_bonds": {"to": "Si, Ti", "length_Å": [2.628, 2.888], "ICOHP_eV": [-2.13, -0.74], "ICOBI": [0.488, 0.158]}}], "broken_back_bonds_in_the_cell": 12}, "levels_eV": {"work_function_before_and_after": {"r²SCAN+rVV10": [4.5, 4.65], "RPBE": [4.3, 4.45], "rev-vdW-DF2": [4.58, 4.76]}, "its_change": {"r²SCAN+rVV10": 0.15, "RPBE": 0.15, "rev-vdW-DF2": 0.18}}, "other_structures": {"others_that_r²SCAN+rVV10_relaxed_to_within_0.01_to_0.2_eV_a_cell": 2, "some_with_other_sites_or_bonds (which needn't be the next lowest)": [{"r²SCAN+rVV10_energy_above_this_one_eV_a_cell": 0.13, "added_atoms": "3 O bonded to 2 Si and 1 Ti; 2 O bonded to 1 Si and 1 Ti; 1 O bonded to 1 Si and 2 Ti; 1 O bonded to 1 Si and 2 Ti, with at least one of those over 0.6 Å above it; 1 O bonded to 2 Si. Broken bonds of the surface's own: 13. New ones: 5."}, {"r²SCAN+rVV10_energy_above_this_one_eV_a_cell": 0.24, "added_atoms": "3 O bonded to 1 Si and 2 Ti; 3 O bonded to 2 Si and 1 Ti; 1 O bonded to 1 Si and 1 Ti; 1 O bonded to 1 Si and 3 Ti, with at least one of those over 0.6 Å above it. Broken bonds of the surface's own: 16. New ones: 7."}, {"r²SCAN+rVV10_energy_above_this_one_eV_a_cell": 0.35, "added_atoms": "2 O bonded to 1 Si and 1 Ti; 2 O bonded to 1 Si and 2 Ti; 2 O bonded to 2 Si and 1 Ti; 1 O bonded to 1 Si and 2 Ti, with at least one of those over 0.6 Å above it; 1 O bonded to 2 Si. Broken bonds of the surface's own: 13. New ones: 5."}]}, "structure": {"about": "Relaxed in r²SCAN+rVV10, in Cartesian Å, and without its 48 deepest atoms.", "cell": [[12.547, 0.0, 0.0], [-1.763, 12.492, 0.0], [0.0, 0.0, 26.0]], "added": ["O 10.75 1.06 10.57", "O 0.26 2.71 9.78", "O 0.61 0.03 9.73", "O 7.74 0.32 9.48", "O 11.06 4.70 9.41", "O 1.16 5.13 9.32", "O 8.63 11.19 9.24", "O 11.31 1.16 8.23"], "others": ["Si 4.07 10.15 10.05", "Si 12.09 1.27 9.67", "Si 7.36 4.21 9.35", "Ti 9.63 0.54 9.17", "Si -0.09 4.07 8.91", "Si 0.03 12.05 8.64", "Si 5.25 11.47 8.52", "Ti 2.48 11.63 8.48", "Ti 5.72 8.67 8.46", "Si 0.49 9.64 8.45", "Ti 9.62 5.47 8.44", "Ti 6.80 1.76 8.44", "Si 6.65 6.22 8.43", "Si 2.95 8.97 8.43", "Si 8.62 7.98 8.41", "Ti 4.97 4.03 8.40", "Si 4.07 6.58 8.39", "Si 11.20 7.84 8.34", "Ti 1.27 7.04 8.34", "Ti 10.23 10.26 8.32", "Si 4.15 1.65 8.31", "Si 2.52 4.77 8.28", "Si 7.48 10.39 8.28", "Si 8.93 3.04 8.05", "Si 0.11 3.55 6.54", "Si 7.21 11.98 6.42", "Ti 7.22 4.61 6.41", "Ti 10.76 1.53 6.37", "Ti 2.80 3.11 6.33", "Si 2.76 10.37 6.30", "Si 8.92 6.78 6.30", "Si 5.45 2.58 6.30", "Ti -0.07 11.02 6.30", "Ti -0.89 6.31 6.29", "Si 3.50 0.50 6.29", "Si 5.34 9.92 6.29", "Si 0.83 8.43 6.28", "Ti 6.21 0.01 6.27", "Si 6.31 7.31 6.26", "Si 4.50 5.25 6.26", "Si 1.02 1.14 6.25", "Si 10.10 4.14 6.25", "Si 1.75 5.75 6.24", "Si 10.76 8.88 6.24", "Ti 3.60 7.83 6.22", "Ti 8.10 9.32 6.20", "Si 8.03 1.90 6.18", "Si 9.81 11.42 6.18"]}, "run_times": ["r²SCAN+rVV10 relaxation of the starting surface in our DFT code, with other functionals' single points, 2 runs (96 atoms): 1,681 to 2,673 s each on 16 vCPUs (AMD EPYC, Intel Xeon).", "r²SCAN+rVV10 relaxations of a gas in our DFT code, with other functionals' single points, 7 runs (1 to 3 atoms): 29 to 800 s each on 8 vCPUs (AMD EPYC).", "r²SCAN+rVV10 relaxations with the treatment undone, in our DFT code (96 atoms): 203 s on 32 vCPUs (AMD EPYC).", "r²SCAN+rVV10 relaxations of the surfaces that products leave behind, in our DFT code, with other functionals' single points, 2 runs (95 to 101 atoms): 4,772 to 5,057 s each on 32 vCPUs (AMD EPYC, Intel Xeon).", "basin hopping on the learned potentials PET-MAD-XS and PET-MAD-S (1.6), 5 runs (104 atoms): 988 to 1,953 s each on 16 vCPUs (AMD EPYC, Intel Xeon).", "random changes to structures, with no calculation: 8 s on 4 vCPUs (AMD EPYC).", "relaxations with a learned potential, and not DFT, 3 runs (104 atoms): 3 to 19 s each on one shared H100.", "r²SCAN+rVV10 relaxations of a coverage's candidates in our DFT code, with other functionals' single points, 3 runs (104 atoms): 2,358 to 6,305 s each on 32 vCPUs (AMD EPYC, AMD EPYC 9755, Intel Xeon)."]}